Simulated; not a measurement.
{"formula": "Zn2TeSe", "space_group": "P3m1", "property": "effective masses", "method": {"name": "r²SCAN+rVV10 without spin–orbit coupling or phonons, as the bare bands' conductivity masses, averaged over each edge's carriers at 300 K", "program": "The DFT code and BoltzTraP2 26.3.1", "known_error": "In our tests against HSE06 with spin–orbit coupling, r²SCAN's mean masses were 8% off for the electrons of 12 semiconductors and 13% off for the holes of nine, which were mostly too light."}, "notes": ["A carrier's mass is the harmonic mean over directions.", "The distance to the next band is the least at one k-point, among the states within 0.1 eV of the edge.", "Spin–orbit coupling on its heavy atoms can change the masses markedly.", "Spin–orbit coupling splits a degenerate valence top, and can make the holes' density-of-states mass lighter.", "The remaining notes are on the crystal's structure and ground state.", "Without spin–orbit coupling, a narrow gap in r²SCAN+rVV10 of a compound of Sb, Te, Hg or Tl can be too wide as well as too narrow.", "With spin–orbit coupling a gap in r²SCAN+rVV10 is usually too narrow, so it needn't be nearer the real one than the gap without."], "caution": "The crystal's structure or ground state is in some doubt; see the notes after the results.", "values": {"electron_mass_mₑ": 0.15, "electron_masses_by_direction_mₑ": {"in the ab plane": 0.15, "along c": 0.14}, "electron_density_of_states_mass_mₑ": 0.14, "effective_density_of_conduction_states_at_300_K_per_cm3": 1.3e+18, "conduction_bottom_at": "Γ", "distance_to_the_next_conduction_band_eV": 1.67, "hole_mass_mₑ": 0.66, "hole_masses_by_direction_mₑ": {"in the ab plane": 0.5, "along c": 1.9}, "hole_density_of_states_mass_mₑ": 1.2, "effective_density_of_valence_states_at_300_K_per_cm3": 3.4e+19, "valence_top_at": "Γ", "distance_to_the_next_valence_band_eV": 0.0}, "structure": {"cell": {"a": 4.139, "c": 6.809}, "sites": [["Zn", "1a", 0, 0, 0], ["Zn", "1b", "1/3", "2/3", 0.4679], ["Te", "1a", 0, 0, 0.613], ["Se", "1b", "1/3", "2/3", 0.1092]], "relaxed_in": "r²SCAN+rVV10", "starting_structure": "a calculated one from the Alexandria database"}, "ground_state": {"method": "r²SCAN+rVV10", "program": "dft", "energy_above_hull_meV_per_atom": 36, "magnetic_order": "none"}, "notes_on_the_results": {"notes": ["Two bands meet at the valence top.", "The remaining notes are on the crystal's structure and ground state.", "Another structure of this formula, one from Alexandria in space group I-42d, lies 22 meV per atom below the crystal."]}, "run_times": {"this_property": ["r²SCAN+rVV10 single point with band energies, 6 runs (4 atoms, 288 k-points): from 10 s (bands at 137 k-points) to 16 s (bands at 320 k-points) on 4 vCPUs (AMD EPYC), summing to 75 s.", "BoltzTraP2, band interpolation and Boltzmann transport (4 atoms, 3 bands, 414 irreducible k-points): 40 s on 4 vCPUs (AMD EPYC).", "Together these used 7.7 vCPU-minutes."]}}